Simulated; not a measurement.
{"subject": "Diffusion of one Ag adatom on W(110) under 1.5% of biaxial compression", "series": ["Adatoms on W(110) under 1.5% of biaxial compression, in which the adatom changes", "Ag adatoms on W(110), under strain, in which the biaxial strain changes"], "substrate": "The cell has W₆₄ and one adatom, in 10.79 × 10.79 Å at 109°, and is 22.2 Å high. It was cut from the bcc crystal (a = 3.162 Å in r²SCAN+rVV10), with close-packed rows along x, and its lowest 32 atoms are held. The clean slab was relaxed in each semilocal method, also from one random shake, which found nothing lower by over 0.02 eV. No other reconstruction was tried, whatever the real face does.", "method": {"r²SCAN+rVV10": "Plane-wave PAW in the DFT code, with a cutoff of 450 eV (the middle of a smooth one), 3 × 3 k-points centred on Γ, Gaussian smearing of 0.15 eV extrapolated to zero, and a dipole correction. Sites and saddles were run without spin, unless a test of each found a lower magnetic state. Each site and saddle is converged to 0.03 eV/Å on DFT's own forces, and each saddle's DFT curvature along its path is negative or nearly zero, unless a doubt says otherwise. Forces had an SCF tolerance of 1e-6 eV an atom, which is looser than the default. Each energy had the default, and the program's search for lower electronic states.", "PBEsol": "Converged in the same way at its own lattice constant (-0.2%), with a cutoff of 420 eV. Its points began at r²SCAN+rVV10's, and it had no search of its own for other sites or paths.", "RPBE": "Converged in the same way at its own lattice constant (+1.1%), with a cutoff of 420 eV. Its points began at r²SCAN+rVV10's, and it had no search of its own for other sites or paths.", "search": "The learned potential PET-MAD-S v1.6.0 and then PET-OMat-S v1.0.0, corrected to this case's 10 r²SCAN+rVV10 points, proposed the structures. From 6 unlike places it found 1 site and traced 2 paths between sites, and 4 exchanges with one surface atom, of which DFT followed the lowest if it came within about 0.6 eV of the hops. Every energy here is DFT's, but which sites a saddle joins, and the stability of each point in other directions, rest on that corrected potential. An exchange that DFT didn't follow can still end far below the adatom's lowest site.", "left_out": "The energies have no zero-point or thermal part, and no spin–orbit coupling. The cell is neutral, and the surface has no defects but those named."}, "known_errors": ["No measurement on a strained, capped, alloyed or partly covered metal was compared. Against 87 measured barriers on flat faces, mostly of metals, r²SCAN+rVV10's median error is 26% (0.08 eV), more often too high than too low, which misses our mark of 20%. Between cases that share an adatom or a substrate and differ by over 0.1 eV, it has the right order in 169 of 186 pairs, with a mean error of 47% of the mean difference. The measurements have errors too, and those of different laboratories sometimes differ severalfold. On the 67 that all three have, the median errors are 25% in r²SCAN+rVV10, 26% in PBEsol and 19% in RPBE.", "Against 26 measured adsorption energies of metal atoms, nearly all on metals, r²SCAN+rVV10's median error is 26% (0.53 eV; always guessing the measured median gives 15%), and it binds too strongly in 21. That misses our mark of 10%.", "A harder search from other starts, begun on another potential, was made for 24 random cases of this sort. It changed none of 31 barriers by over 0.03 eV, and 2 more had a value in only one of the searches. Rearranged structures are only met by chance, and it met one over 0.1 eV below the usual search's lowest in 1 of those cases. In one its lowest site was 1.6 eV (20%) higher.", "In 15 random cases on flat metals, two more layers with a finer k-mesh and more vacuum changed barriers by a mean of 0.01 eV (2% of their mean size) and at most 0.03 eV, and adsorption energies by a mean of 0.04 eV (1% or less of their mean size) and at most 0.14 eV. In 1 case the larger cell gave no barrier. In one more the two cells' lowest sites were unlike structures, 2.8 eV apart.", "In 11 random cases on flat metals, a wider cell changed barriers by a mean of 0.01 eV (3% of their mean size) and at most 0.07 eV, and adsorption energies by a mean of 0.04 eV (1% of their mean size) and at most 0.11 eV. In one more the two cells' lowest sites were unlike structures, 1.1 eV apart."], "meanings": "An adsorption energy is from the clean slab and the free atom, and is negative where the atom binds. A barrier for hopping is the highest saddle on the lowest route that was found from the adatom's lowest site to a copy of it, less that site's energy. A structure counts as rearranged, and not as a site, if an atom of the slab has left its place, or if the adatom lies over 2 Å below where it would touch the slab from above (by covalent radii).", "energies_eV": {"barrier for hopping, in the easiest direction": {"r²SCAN+rVV10": 0.211, "PBEsol": 0.214, "RPBE": 0.157}, "adsorption energy": {"r²SCAN+rVV10": -3.155, "PBEsol": -3.092, "RPBE": -2.306}}, "agreement_between_methods": ["The barrier for hopping spans 0.057 eV among these 3 methods, or 29% of their mean size.", "The adsorption energy spans 0.849 eV among these 3 methods, or 30% of their mean size.", "They agree on the sign of each energy that more than one of them gives."], "rates_per_second": {"about": "At 25, 100, 250 and 400 °C, for crossing one copy of that saddle from the site that its barrier counts from, by transition-state theory with no tunnelling or recrossing. Every method takes r²SCAN+rVV10's prefactors, which treat the adatom alone, on a held slab, as a quantum harmonic oscillator. The prefactors haven't been checked against measurements, and an error of 0.1 eV in a barrier changes a rate 49-fold at 25 °C and 5.6-fold at 400 °C.", "hopping, in the easiest direction": {"prefactor": "6.0e11, 6.0e11, 6.0e11, 6.0e11 (from vibrations of 0.6, 2.2 and 4.1 THz at the site, and 2.0 and 4.1 THz across the saddle)", "note": "The barrier is under 3 kT from 400 °C in RPBE. The motion is then no longer by separate hops, and the rate is only a scale.", "r²SCAN+rVV10": "1.6e8, 8.5e8, 5.6e9, 1.6e10", "PBEsol": "1.5e8, 7.8e8, 5.2e9, 1.5e10", "RPBE": "1.3e9, 4.6e9, 1.9e10, 4.0e10", "fastest_over_slowest": "9.2, 5.9, 3.5, 2.7"}}, "routes_in_r²SCAN+rVV10": {"barrier for hopping, in the easiest direction": "Routes of this height span the whole plane. On the corrected potential one of them has 1 move, of 2.7 Å, and advances by (2.7, 0.0) Å."}, "sites_and_saddles_in_r²SCAN+rVV10": {"lowest site": {"place": "a long bridge (the lattice's own site)", "nearest_neighbours_A": "2 W at 2.73, 1 W at 3.06, 1 W at 3.13", "height_over_the_clean_slab's_outermost_atom_A": 2.21, "most_displaced_atom_of_the_slab": "W, by 0.03 Å", "adatom's_Bader_charge_e": -0.17, "adatom's_Hirshfeld_moment_muB": 0.0, "change_in_the_work_function_eV": -0.46, "atoms_around_the_adatom_A": "Ag 0.00 0.00 0.00; W 0.88 1.33 -2.21; W -0.96 -1.27 -2.21; W 1.76 -1.24 -2.17; W -1.84 1.30 -2.17; W 3.56 1.30 -2.21; W -0.04 -3.79 -2.21; W -0.04 0.03 -4.40"}, "saddle of the hop": {"energy_over_the_lowest_site_eV": 0.211, "place": "a short bridge", "nearest_neighbours_A": "2 W at 2.70", "height_over_the_clean_slab's_outermost_atom_A": 2.32, "most_displaced_atom_of_the_slab": "W, by 0.03 Å", "adatom's_Bader_charge_e": -0.13, "adatom's_Hirshfeld_moment_muB": 0.0, "change_in_the_work_function_eV": -0.5, "adatom's_rough_share_of_the_motion_along_the_path": 0.99, "atoms_around_the_adatom_A": "Ag 0.00 0.00 0.00; W -0.47 1.30 -2.32; W 0.47 -1.30 -2.32; W 2.24 1.26 -2.30; W -2.24 -1.26 -2.30; W 3.15 -1.28 -2.31; W -3.15 1.28 -2.31"}}, "clean_surface": {"work_function_eV": {"r²SCAN+rVV10": 5.06, "PBEsol": 4.96, "RPBE": 4.74}, "top_layer's_d_band_centre_from_the_Fermi_level_eV": {"r²SCAN+rVV10": {"W": -0.02}}}, "free_atom": {"moment_muB": {"r²SCAN+rVV10": 1.0, "PBEsol": 1.0, "RPBE": 1.0}}, "run_times": ["r²SCAN+rVV10 relaxation of a bulk metal in the DFT code (1 atoms): 9 s on 8 vCPUs (AMD EPYC).", "r²SCAN+rVV10 relaxation of a clean slab (64 atoms): 350 s on 16 vCPUs (AMD EPYC).", "search for sites and paths on the learned potential PET-MAD-S v1.6.0 (65 atoms): 149 s on 8 vCPUs (AMD EPYC).", "r²SCAN+rVV10 single points that steer the search in the DFT code, 2 runs (65 atoms): 72 to 295 s each on 16 vCPUs (AMD EPYC 9755).", "search for sites and paths on the learned potential PET-OMat-S v1.0.0, corrected to the DFT points so far, 2 runs (65 atoms): 74 to 151 s each on 8 vCPUs (Intel Xeon).", "r²SCAN+rVV10 points that settle a minimum, and its search for lower states, in the DFT code (65 atoms): 846 s on 16 vCPUs (Intel Xeon).", "r²SCAN+rVV10 points that settle a saddle, and its search for lower states, in the DFT code (65 atoms): 1,297 s on 16 vCPUs (Intel Xeon).", "r²SCAN+rVV10 single point of a clean slab, with the search for lower states, in the DFT code (64 atoms): 361 s on 16 vCPUs (AMD EPYC).", "r²SCAN+rVV10 states of a free atom in the DFT code (1 atoms): 28 s on 8 vCPUs (AMD EPYC).", "r²SCAN+rVV10 single points for the adatom's vibrations in the DFT code, 2 runs (65 atoms): 283 to 295 s each on 16 vCPUs (AMD EPYC 9755).", "PBEsol relaxation of a bulk metal in the DFT code (1 atoms): 8 s on 8 vCPUs (AMD EPYC).", "PBEsol relaxation of a clean slab, 2 runs (64 atoms): 19 to 473 s each on 16 vCPUs (AMD EPYC, AMD EPYC 9755).", "PBEsol single point of a clean slab, with the search for lower states, in the DFT code (64 atoms): 272 s on 16 vCPUs (Intel Xeon 6975P-C).", "PBEsol states of a free atom in the DFT code (1 atoms): 9 s on 8 vCPUs (AMD EPYC).", "PBEsol points that settle a minimum, and its search for lower states, in the DFT code (65 atoms): 350 s on 16 vCPUs (Intel Xeon).", "PBEsol points that settle a saddle, and its search for lower states, in the DFT code (65 atoms): 239 s on 16 vCPUs (AMD EPYC).", "RPBE relaxation of a bulk metal in the DFT code (1 atoms): 7 s on 8 vCPUs (AMD EPYC).", "RPBE relaxation of a clean slab, 2 runs (64 atoms): 35 to 199 s each on 16 vCPUs (AMD EPYC, Intel Xeon 6975P-C).", "RPBE single point of a clean slab, with the search for lower states, in the DFT code (64 atoms): 560 s on 16 vCPUs (Intel Xeon).", "RPBE states of a free atom in the DFT code (1 atoms): 10 s on 8 vCPUs (AMD EPYC).", "RPBE points that settle a minimum, and its search for lower states, in the DFT code (65 atoms): 391 s on 16 vCPUs (Intel Xeon).", "RPBE points that settle a saddle, and its search for lower states, in the DFT code (65 atoms): 241 s on 16 vCPUs (AMD EPYC)."]}